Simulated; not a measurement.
{"formula": "K2SO4", "space_group": "Pnma", "property": "relaxed structure and ground state", "method": {"name": "r²SCAN0", "program": "dft", "in_general": "The crystal is relaxed with density functional theory in a plane-wave PAW code, using r²SCAN0, a hybrid of r²SCAN with a quarter of exact exchange, with spin. DFT starts from a learned potential's guess (PET-MAD or PET-OMat) where that lies near the starting structure, and from the starting structure too where the guess goes far. A few collinear magnetic orders are tried wherever a moment survives, and the relaxation keeps the starting symmetry unless such an order lowers it. All this is at 0 K, for perfectly ordered crystals, without zero-point energy, spin–orbit coupling, a Hubbard U or long-range dispersion forces. Here r²SCAN relaxes each crystal first and searches its magnetic orders. r²SCAN0 then relaxes it again on a coarser k-mesh, and its energy is corrected to the usual mesh by the change that r²SCAN shows between the two. In HSE06, where we tested it, that leaves an error of about 2 meV per atom in an insulator, and up to 20 in a metal. Where both functionals give a crystal no moments and a gap of over 0.15 eV, and r²SCAN shows that the coarser mesh displaces its structure, that is corrected in the same way."}, "values": {"volume_Å3_per_atom": 15.17, "density_g_per_cm3": 2.72, "formation_energy_eV_per_atom": -2.072, "band_gap_eV": 8.63, "least_direct_gap_eV": 8.63, "magnetic_order": "none"}, "structure": {"cell": {"a": 7.42, "b": 5.723, "c": 10.002}, "sites": [["K", "4c", 0.0106, 0.25, 0.2023], ["K", "4c", 0.3286, 0.25, 0.9108], ["S", "4c", 0.2677, 0.25, 0.5799], ["O", "4c", 0.2015, 0.25, 0.4409], ["O", "4c", 0.4648, 0.25, 0.5827], ["O", "8d", 0.1989, 0.0403, 0.6479]], "relaxed_in": "r²SCAN0", "starting_structure": "a measured one from the Crystallography Open Database", "before_relaxation": {"space_group": "Pnma", "cell": {"a": 7.478, "b": 5.77, "c": 10.071}, "sites": [["K", "4c", 0.0109, 0.25, 0.2045], ["K", "4c", 0.326, 0.25, 0.9106], ["S", "4c", 0.267, 0.25, 0.5801], ["O", "4c", 0.2024, 0.25, 0.4415], ["O", "4c", 0.4632, 0.25, 0.5838], ["O", "8d", 0.1983, 0.0412, 0.6478]]}}, "measured": ["Measured at 296 K: a = 7.478 Å, b = 5.770 Å and c = 10.071 Å (Ojima et al., Acta Crystallographica B, 1995; COD 2101318). The relaxed volume is 2.3% smaller. In the measured cell, the relaxed fractional coordinates put every atom within 0.03 Å of its measured place."], "notes_on_the_results": {"notes": ["Relaxed K₂SO₄: space group Pnma, 28 atoms in the primitive cell, 15.17 Å³ per atom, 2.72 g/cm³", "Neighbours: K1 has 9 O at 2.70 to 3.11 Å. K2 has 10 O at 2.70 to 3.14 Å [1 more O at 3.43 Å]. S has 4 O (1 at 1.46 and 3 at 1.47 Å). O1 has 1 S at 1.47 Å and 5 K at 2.70 to 3.14 Å. O2 has 1 S at 1.46 Å and 4 K (1 at 2.70, 1 at 2.87 and 2 at 3.11 Å). O3 has 1 S at 1.47 Å and 5 K at 2.72 to 3.06 Å. The shortest K–S distance is 3.26 Å and K–K 3.74 Å.", "Formation energy: −2.072 eV per atom, from bcc K (space group Im-3m), orthorhombic S₈ (space group Fddd) and O₂ molecules.", "Magnetism: no moments.", "r²SCAN had relaxed the crystal to 15.35 Å³ per atom.", "Band gap (r²SCAN0): 8.63 eV, direct, at Γ. On this structure r²SCAN's gap is 6.39 eV, and direct."]}, "run_times": {"this_calculation": ["r²SCAN single point, 2 runs (28 atoms): 6 s (8 k-points) and 1.9 min (24 k-points, spin-polarised) on 4 vCPUs.", "r²SCAN single point, 2 runs (28 atoms, 90 k-points): 6 to 9 s each on 16 vCPUs.", "r²SCAN relaxation (28 atoms, 24 k-points, 6 steps): 17 s on 16 vCPUs (AMD EPYC).", "r²SCAN0 relaxation (28 atoms, 8 k-points, 6 steps): 2.5 min on 16 vCPUs (AMD EPYC).", "r²SCAN single point with band energies (28 atoms, 24 k-points, bands at 57 k-points): 12 s on 16 vCPUs (AMD EPYC).", "r²SCAN single point with band energies (28 atoms, 24 k-points, bands at 4 k-points): 25 s on 4 vCPUs (Intel Xeon).", "r²SCAN0 single point with band energies (28 atoms, 18 k-points, bands at 1 k-point): 79 s on 16 vCPUs (Intel Xeon).", "Together these used 82 vCPU-minutes."]}}